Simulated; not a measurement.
{"formula": "MnCO3", "space_group": "R-3c", "property": "relaxed structure and ground state", "method": {"name": "vdW-DF-cx", "program": "VASP 6.6.1", "in_general": "The crystal is relaxed with density functional theory in VASP, a plane-wave PAW code, using vdW-DF-cx, a nonlocal van der Waals functional, with spin. DFT starts from a learned potential's guess (PET-MAD or PET-OMat) where that lies near the starting structure, and from the starting structure too where the guess goes far. A few collinear magnetic orders are tried wherever a moment survives, and the relaxation keeps the starting symmetry unless such an order lowers it. All this is at 0 K, for perfectly ordered crystals, without zero-point energy, spin–orbit coupling or a Hubbard U. VASP gives the energies, forces and stresses, and our own optimiser moves the atoms and the cell, with the stress corrected for the finite cutoff.", "caveats": ["This functional's exchange is a GGA's, which makes a magnetic insulator's gap far too narrow, or closes it. In our test rev-vdW-DF2 gave NiCl₂ 1.0 eV, where HSE06 gave 4.2."]}, "notes": ["This functional's exchange is a GGA's, which makes a magnetic insulator's gap far too narrow, or closes it. In our test rev-vdW-DF2 gave NiCl₂ 1.0 eV, where HSE06 gave 4.2."], "structure": {"cell": {"a": 4.767, "c": 15.417}, "sites": [["Mn", "6b", 0, 0, 0], ["C", "6a", 0, 0, 0.25], ["O", "18e", 0.2719, 0, 0.25]], "relaxed_in": "vdW-DF-cx", "starting_structure": "a measured one from the Crystallography Open Database", "before_relaxation": {"space_group": "R-3c", "cell": {"a": 4.773, "c": 15.642}, "sites": [["Mn", "6b", 0, 0, 0], ["C", "6a", 0, 0, 0.25], ["O", "18e", 0.2695, 0, 0.25]]}}, "values": {"volume_Å3_per_atom": 10.12, "density_g_per_cm3": 3.77, "formation_energy_eV_per_atom": -1.491, "band_gap_eV": 2.27, "least_direct_gap_eV": 2.3, "magnetic_order": "antiferromagnetic", "net_spin_moment_μB_per_formula_unit": 0.0, "largest_atomic_spin_moment_μB": 4.15}, "measured": ["Measured at an unlisted temperature: a = 4.773 Å and c = 15.642 Å (Maslen et al., Acta Crystallographica B, 1995; COD 2101387). The relaxed volume is 1.7% smaller. In the measured cell, the relaxed fractional coordinates put every atom within 0.02 Å of its measured place."], "notes_on_the_results": {"notes": ["Relaxed MnCO₃: space group R-3c, 10 atoms in the primitive cell, 10.12 Å³ per atom, 3.77 g/cm³", "Neighbours: Mn has 6 O at 2.17 Å [MnO₆ octahedron]. C has 3 O at 1.30 Å. O has 1 C at 1.30 Å and 2 Mn at 2.17 Å. The shortest Mn–Mn distance is 3.77 Å.", "Formation energy: −1.491 eV per atom, from antiferromagnetic fcc Mn (space group Fm-3m, not its usual form), graphite (space group P6_3/mmc) and O₂ molecules.", "Magnetism: antiferromagnetic, with no net moment. Spins are opposed in all of the Mn–Mn pairs at 3.77 Å and in none at 4.77 Å. The spins form alternating (001) layers, 2.6 Å apart. The moments within atomic spheres, whose radii are about 0.4 of each atom's shortest bond and so grow with it, are Mn ±4.15 μB.", "This is the lowest state found from six collinear starts. On the structure relaxed from parallel spins, rougher runs with fewer k-points give the states these energies in meV per Mn, by the share of Mn–Mn pairs that are opposed: this order (all at 3.78 Å and none at 4.78 Å), −41; 2/3 at 3.78 Å and 2/3 at 4.78 Å, −30; half at 3.78 Å and 2/3 at 4.78 Å, −26; 1/3 at 3.78 Å and 2/3 at 4.78 Å, −24; parallel, 0. With each relaxed and with the full k-points, this state lies 42 meV per Mn below parallel spins. The list leaves out further states, from −21 up.", "Band gap (vdW-DF-cx): 2.27 eV, indirect, from the zone-boundary point k = (0.5, 0, 0.5) to the zone-boundary point k = (0, 0, 1.5). The least direct gap is 2.30 eV, at the zone-boundary point k = (0, 0, 1.5). Here k is in the reciprocal axes of the conventional cell."]}, "run_times": {"this_calculation": ["VASP, vdW-DF-cx single point, 6 runs (10 atoms, spin-polarised): from 24 s (50 k-points, light settings) to 1.8 min (200 k-points) on 16 vCPUs, summing to 5.5 min.", "VASP, vdW-DF-cx single point, 4 runs (20 atoms, spin-polarised, light settings): from 42 s (25 k-points) to 75 s (32 k-points) on 32 vCPUs, summing to 4.1 min.", "The learned potential PET-OMat, finite-difference Hessian to precondition DFT's relaxation, 2 runs (10 atoms): 10 to 13 s each on 4 vCPUs (Intel Xeon).", "VASP, vdW-DF-cx relaxation, 2 runs (10 atoms, 4×4×4 k-mesh, spin-polarised): 1.9 min (3 steps) and 2.5 min (4 steps) on 16 vCPUs (AMD EPYC).", "VASP, vdW-DF-cx single point with band energies (10 atoms, 200 k-points, bands at 189 k-points, spin-polarised): 4.2 min on 16 vCPUs (AMD EPYC).", "Together these used 6.0 vCPU-hours."]}}